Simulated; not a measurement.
{"conductor": "Al (fcc)", "space_group": "Fm-3m (225)", "shape": "a free-standing wire along [110]", "atoms_in_the_bare_cut's_repeat": "Al6", "nominal_diameter_nm_at_r²SCAN's_lattice": 0.66, "series": ["The wires of Al (fcc) along [110]"], "about": "The ballistic conductance counts the channels that are open along the current, with the atoms at rest. It's the most that this perfect periodic structure could pass, with ideal contacts, and isn't a resistivity: a real line conducts far less once it's longer than a mean free path, and roughness can scatter its surface's states most.", "method": "Plane-wave PAW DFT in VASP, in r²SCAN, PBEsol and RPBE, at 450 eV, with the datasets Al, about 11 Å of vacuum and no dipole correction. The structure is r²SCAN's, and in PBEsol and RPBE it's scaled evenly to that method's own bulk volume, without being relaxed again. The self-consistent run, which gives the work function, has a Gaussian smearing of 0.06 eV, and k-points that span 60 Å or more. In its fixed potential we took the bands and their slopes at 103 k-points in r²SCAN, on a mesh that is 6 times as fine near the Fermi level. Our own script then continued each level linearly across its cell of that mesh, found the chemical potential at 300 K, and averaged the number of open channels over the electrons' energies. The bulk's values are calculated likewise, along the same direction. The nominal diameter and cross-section are those of a cylinder that holds the conductor's atoms at the bulk's mean volume for an atom. The excess energy is at 0 K, over as much of the bulk crystal as its atoms make. 1 fΩ m² is 10⁻¹⁵ Ω m², and one quantum is 77.5 µS.", "structure_found_by": "Of the round cuts of about this diameter through the crystal, we took the one that breaks the fewest bonds for its girth, by a count of bonds and not by DFT. It keeps r²SCAN's bulk lattice along its axis, in the shortest repeat. PBEsol relaxed all its atoms, both as cut and from a shaken start with no symmetry. The shaken one ended no lower, to within 4 meV, so r²SCAN then relaxed the other. Longer repeats and other packings weren't searched, so it needn't be the lowest form, and a real wire might reconstruct or break up. r²SCAN's relaxation has 0.1 eV of smearing, and k-points that span 40 Å or more. With those it also tried a start with parallel moments and one with mixed signs. No moment of 0.1 μB stayed that lowers the cell by 3 meV, so the final runs start with no spin. r²SCAN was also searched again with its final run's settings, from parallel and mixed moments, and the lowest settled state is taken if it's over 3 meV lower, in that method alone and with no further relaxation.", "tests": "Our sums gave free electrons' exact conductance within 1% in one, two and three dimensions, but they can miscount at a node or a small gap, usually upwards, unless the mesh there is very fine. Several metals' bulk conductances are within about 1% of those that a second code, our DFT code, gave by another method, and CoSi's and CuAl2's within 3%. A finer mesh moved most tested bulks' by at most about 1%. In six wires, of Cu, Ru, Mo, NiAl, CoSi and NbAs, a cutoff of 600 eV, 5 Å more vacuum or denser k-points in the self-consistent run moved r²SCAN's conductance by at most 1.3%, its excess energy by 0.2% and its work function by 0.09 eV (2%). Two other settings matter more. ", "lab_check": "The conductance hasn't been checked against measurements. The work functions missed our check, on 24 clean faces of ten elements, in films of 1.5 nm or more, against Derry, Kern and Worth's recommended values (as arXiv:1902.07811 quotes them). On average r²SCAN's were 0.28 eV (5.9%) off, PBEsol's 0.20 eV (4.2%) and RPBE's 0.41 eV (8.7%), mostly too low, where our mark was 5%. Their changes between faces were 38 to 43% off, against a mark of 35%, though about 89% had the right sign.", "results": {"r²SCAN": {"ballistic_conductance_along": {"[110]": {"in_quanta_of_2e2_over_h": 9.94, "per_area_of_the_cross_section_per_fOhm_m2": 2.28, "the_bulk's_per_fOhm_m2": 1.37, "over_the_bulk's": 1.66, "quanta_with_the_chemical_potential_shifted_by_eV": {"-0.2": 6.51, "-0.1": 8.94, "+0.1": 9.89, "+0.2": 8.58}, "conductivity_over_the_bulk's_if_all_states_had_one_lifetime": 1.26}}, "density_of_states_at_the_chemical_potential_per_eV_and_atom_of_the_conductor": 0.596, "the_bulk's_density_of_states": 0.375, "work_function_eV": 4.43, "excess_energy_eV_per_atom": 0.688, "excess_energy_per_nominal_surface_J_m2": 1.14}, "PBEsol": {"lengths_scaled_by": 1.0072, "ballistic_conductance_along": {"[110]": {"in_quanta_of_2e2_over_h": 9.84, "per_area_of_the_cross_section_per_fOhm_m2": 2.23, "the_bulk's_per_fOhm_m2": 1.46, "over_the_bulk's": 1.53, "quanta_with_the_chemical_potential_shifted_by_eV": {"-0.2": 7.05, "-0.1": 8.4, "+0.1": 9.97, "+0.2": 9.35}, "conductivity_over_the_bulk's_if_all_states_had_one_lifetime": 1.2}}, "density_of_states_at_the_chemical_potential_per_eV_and_atom_of_the_conductor": 0.626, "the_bulk's_density_of_states": 0.405, "work_function_eV": 4.38, "excess_energy_eV_per_atom": 0.724, "excess_energy_per_nominal_surface_J_m2": 1.18}, "RPBE": {"lengths_scaled_by": 1.0187, "ballistic_conductance_along": {"[110]": {"in_quanta_of_2e2_over_h": 9.66, "per_area_of_the_cross_section_per_fOhm_m2": 2.14, "the_bulk's_per_fOhm_m2": 1.44, "over_the_bulk's": 1.48, "quanta_with_the_chemical_potential_shifted_by_eV": {"-0.2": 6.9, "-0.1": 7.83, "+0.1": 9.95, "+0.2": 9.1}, "conductivity_over_the_bulk's_if_all_states_had_one_lifetime": 1.16}}, "density_of_states_at_the_chemical_potential_per_eV_and_atom_of_the_conductor": 0.64, "the_bulk's_density_of_states": 0.411, "work_function_eV": 4.29, "excess_energy_eV_per_atom": 0.575, "excess_energy_per_nominal_surface_J_m2": 0.92}}, "agreement_on_the_conductance_per_area": {"[110]": {"range_across_methods_as_percent_of_their_mean": 7, "it_is": "above the bulk's in every method"}}, "inside_the_wire": {"about": "In r²SCAN. The shares of the conductance along [110] weigh each state by its projections on the atoms' spheres, which favour d orbitals.", "a_bond_joins_atoms_of_the_ideal_cut_within_A": 3.38, "percent_of_the_bulk's_bonds_lost": 39, "mean_change_in_a_bond's_length_percent": -1.0, "widest_distance_across_between_nuclei_A": 6.0, "percent_of_atoms_that_lost_a_bond": 100, "percent_of_the_conductance_on_those": 100}, "structure_in_r²SCAN": {"repeat_A": [[2.8202, 0.0, 0.0]], "currents'_directions": {"[110]": [1.0, 0.0, 0.0]}, "atoms_A": [["Al", 0.0, 3.863, 6.218], ["Al", 1.41, 4.687, 8.591], ["Al", 0.0, 2.319, 8.548], ["Al", 1.41, 1.518, 6.267], ["Al", 1.41, 6.231, 6.261], ["Al", 0.0, 7.032, 8.542]]}, "run_times": ["r²SCAN relaxation of a bulk crystal, in VASP, 2 runs (1 atoms): 12 to 28 s each on 16 vCPUs (AMD EPYC).", "r²SCAN bands of a bulk crystal, in VASP (1 atoms): 173 s on 16 vCPUs (AMD EPYC).", "PBEsol relaxation of a bulk crystal, in VASP, 2 runs (1 atoms): 6 to 7 s each on 16 vCPUs (AMD EPYC).", "PBEsol bands of a bulk crystal, in VASP (1 atoms): 65 s on 16 vCPUs (AMD EPYC).", "RPBE relaxation of a bulk crystal, in VASP, 2 runs (1 atoms): 6 to 8 s each on 16 vCPUs (AMD EPYC).", "RPBE bands of a bulk crystal, in VASP (1 atoms): 56 s on 16 vCPUs (AMD EPYC).", "PBEsol relaxation of a wire, in VASP, 2 runs (6 atoms): 29 to 48 s each on 16 vCPUs (AMD EPYC).", "r²SCAN relaxation of a wire, in VASP (6 atoms): 114 s on 16 vCPUs (AMD EPYC).", "r²SCAN single point of a wire, in VASP, 4 runs (6 atoms): 71 to 110 s each on 16 vCPUs (AMD EPYC).", "r²SCAN bands of a wire, in VASP (6 atoms): 297 s on 16 vCPUs (AMD EPYC).", "r²SCAN single point of a bulk crystal, in VASP (1 atoms): 85 s on 16 vCPUs (AMD EPYC).", "PBEsol bands of a wire, in VASP (6 atoms): 131 s on 16 vCPUs (Intel Xeon).", "PBEsol single point of a bulk crystal, in VASP (1 atoms): 26 s on 16 vCPUs (AMD EPYC).", "RPBE bands of a wire, in VASP (6 atoms): 127 s on 16 vCPUs (Intel Xeon).", "RPBE single point of a bulk crystal, in VASP (1 atoms): 42 s on 16 vCPUs (AMD EPYC)."]}